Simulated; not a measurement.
{"formula": "C15H9F3O2", "space_group": "P2_1", "property": "band gap", "method": {"name": "HSE06, without phonons or spin–orbit coupling, but for the values that name the coupling", "program": "dft", "known_error": "In our tests on crystals of molecules or rare-gas atoms, HSE06's gap was 2 to 4.6 eV narrower than our G₀W₀'s and 3.8 narrower than one measured band gap, though 0.3 above one edge of absorption."}, "notes": ["Coordinates of k are in the reciprocal axes of the conventional cell."], "values": {"band_gap_eV": 4.03, "gap_type": "indirect", "valence_top_at": "zone-boundary point k = (0.5, 0, −0.5)", "conduction_bottom_at": "Γ", "least_direct_gap_eV": 4.07, "least_direct_gap_at": "zone-boundary point k = (0.5, 0, −0.5)", "band_gap_with_spin_orbit_eV": 4.03}, "structure": {"cell": {"a": 4.192, "b": 11.38, "c": 12.342, "beta": 93.86}, "sites": [["C", "2a", 0.0229, 0, 0.3449], ["C", "2a", 0.0172, 0.2385, 0.3993], ["C", "2a", 0.1607, 0.5809, 0.715], ["C", "2a", 0.1691, 0.6996, 0.6901], ["C", "2a", 0.1912, 0.104, 0.9997], ["C", "2a", 0.2075, 0.0402, 0.4348], ["C", "2a", 0.2068, 0.1594, 0.4626], ["C", "2a", 0.2548, 0.0546, 0.9011], ["C", "2a", 0.2563, 0.2226, 0.0152], ["C", "2a", 0.3853, 0.1222, 0.8201], ["C", "2a", 0.3806, 0.2927, 0.9366], ["C", "2a", 0.3874, 0.6237, 0.3716], ["C", "2a", 0.4085, 0.2073, 0.5537], ["C", "2a", 0.4189, 0.065, 0.7142], ["C", "2a", 0.4474, 0.2417, 0.8386], ["H", "2a", -0.0208, 0.408, 0.6773], ["H", "2a", 0.0174, 0.3306, 0.421], ["H", "2a", 0.0909, 0.0536, 0.0636], ["H", "2a", 0.2001, 0.963, 0.8843], ["H", "2a", 0.2821, 0.5536, 0.418], ["H", "2a", 0.3181, 0.7594, 0.7393], ["H", "2a", 0.3526, 0.9773, 0.4816], ["H", "2a", 0.4206, 0.3854, 0.9521], ["H", "2a", 0.4618, 0.7962, 0.2242], ["O", "2a", 0.2896, 0.9718, 0.6899], ["O", "2a", 0.4288, 0.3119, 0.5733], ["F", "2a", 0.1386, 0.6899, 0.3239], ["F", "2a", 0.1925, 0.2722, 0.1102], ["F", "2a", 0.3409, 0.5426, 0.8027]], "relaxed_in": "r²SCAN+rVV10", "starting_structure": "a measured one from the Crystallography Open Database"}, "ground_state": {"method": "r²SCAN+rVV10", "program": "dft", "energy_above_hull_meV_per_atom": 294, "band_gap_eV": 3.23, "magnetic_order": "none"}, "notes_on_the_results": {"notes": ["Spin–orbit coupling doesn't change the gap in r²SCAN on this structure, and so is taken not to change HSE06's."]}, "run_times": {"this_property": ["HSE06 single point with band energies (58 atoms, 12 k-points, bands at 8 k-points): 66 s on 16 vCPUs (Intel Xeon).", "r²SCAN single point, 2 runs (58 atoms): 10 s (20 k-points) and 17 s (84 k-points) on 16 vCPUs.", "r²SCAN single point with band energies, 2 runs (58 atoms, 20 k-points): 21 s (bands at 69 k-points) and 30 s (bands at 21 k-points) on 16 vCPUs.", "r²SCAN+SOC single point with band energies (58 atoms, 20 k-points, with a search for the band edges over many further k-points): 2.7 min on 16 vCPUs (Intel Xeon).", "Together these used 81 vCPU-minutes.", "Of these, the runs added for a study of the band edges with spin–orbit coupling (methods run: r²SCAN, r²SCAN+SOC) used 64 vCPU-minutes.", "A calculation may also rest on runs that weren't added for it."]}}